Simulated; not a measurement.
{"formula": "TaSe2", "space_group": "R-3m", "property": "Bader charges", "method": {"name": "r²SCAN+rVV10, with Bader's analysis of the density", "program": "our DFT code", "known_error": "In our tests on over 100 crystals, our DFT code's and VASP's mean charges of an element differed by 0.01 e in the median, and by about 0.3 e at most, in perchlorates, where our DFT code's match a calculation with all the electrons."}, "notes": ["A Bader charge is not an oxidation state: in a salt it's usually smaller, and in an alloy it also counts how the atoms share the space.", "Our own script averages the atoms' charges, and gives any maximum of the density on a bond between two like atoms of a non-metal or metalloid to those atoms.", "Electrons between the atoms, as in an electride, count as an atom's unless the density has a maximum there.", "The values leave out spin–orbit coupling.", "The remaining notes are on the crystal's structure and ground state.", "A crystal with this formula and space group has been made, but this one began from another, predicted structure, and needn't have the same arrangement of atoms."], "values": {"mean_charges_e": {"Ta": 1.71, "Se": -0.86}, "mean_basin_volumes_Å3": {"Ta": 13.4, "Se": 26.7}}, "structure": {"cell": {"a": 3.482, "c": 38.211}, "sites": [["Ta", "6c", 0, 0, 0.0824], ["Se", "6c", 0, 0, 0.2081], ["Se", "6c", 0, 0, 0.3729]], "relaxed_in": "r²SCAN+rVV10", "starting_structure": "a calculated one from the Alexandria database"}, "ground_state": {"method": "r²SCAN+rVV10", "program": "our DFT code", "energy_above_hull_meV_per_atom": 31, "magnetic_order": "none"}, "notes_on_the_results": {"notes": ["The remaining notes are on the crystal's structure and ground state.", "The crystal lies 31 meV per atom above another structure of this formula, a measured one (COD 2310532) in space group P6_3/mmc."]}, "run_times": {"this_property": ["Our DFT code, r²SCAN+rVV10 single point with Bader charges (6 atoms, 675 k-points): 29 s on 4 vCPUs (Intel Xeon)."]}}